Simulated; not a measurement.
{"formula": "InAl7N8", "space_group": "Cm", "property": "a dopant's or impurity's charge states, levels and formation energy", "of": {"defect": "Re on Al's site", "site": ["Al", "4b", 0.3373, 0.2498, 0.1753]}, "series": ["Guests on Al's site in InAl7N8 (Cm)", "Re on Al's site in different crystals"], "results": {"r²SCAN": {"method": {"name": "r²SCAN supercell at one k-point, searched from several starting structures in PBEsol, corrected for its size, and set against HSE06's band edges, with the energies of the states that are stable or nearly so from a larger supercell of 128 atoms", "program": "VASP 6.6.1 for the supercells and the alignment of the band edges, and our DFT code for the host's permittivities, gap in HSE06 and competing phases, with our own scripts for the search, the relaxations and the size correction", "known_error": "As it's run here, against 33 measured levels of 4d and 5d metals on a site (21 in Si or Ge), this method was 0.18 eV off on average, or 14% of the gap (35% at worst), and mostly too high, where guessing mid-gap is 26% off. Any that it didn't find in the gap (5) count as at its edge. That passed our mark. The tests of the method as it's run here weren't blind: the calculation, and our rules for which values count, were refined after results on those cases had been seen, though nothing was fitted to them. Formation energies were checked only for 8 interstitial 3d metals in Si, and were 0.43 eV (16%) from measured ones on average, and mostly too low.", "formation_energies": "They are VASP's, all lowered by 0.28 eV, which is our DFT code's difference from it on single points at a charge of +2, each with its own elements. That is because VASP's PAW files here are lighter. At a charge of +4 the shifted energy still lies about 0.24 eV above our DFT code's."}, "values": {"host_band_gap_in_HSE06_eV": 4.53, "stable_charges": [4, 3, 2, 1, 0, -1], "transition_levels": [{"charges": "+4/+3", "above_valence_band_eV": 0.21, "below_conduction_band_eV": 4.32}, {"charges": "+3/+2", "above_valence_band_eV": 0.75, "below_conduction_band_eV": 3.78}, {"charges": "+2/+1", "above_valence_band_eV": 2.33, "below_conduction_band_eV": 2.2}, {"charges": "+1/0", "above_valence_band_eV": 3.22, "below_conduction_band_eV": 1.31}, {"charges": "0/-1", "above_valence_band_eV": 3.99, "below_conduction_band_eV": 0.54}], "formation_energy_with_fermi_level_at_valence_band_top_eV": {"+4": -2.53, "+3": -2.32, "+2": -1.57, "+1": 0.76, "0": 3.98, "-1": 7.97, "-2": 12.65, "-3": 17.51}, "formation_energy_with_fermi_level_in_mid_gap_eV": 2.96, "growth_for_these_energies": {"chemical_potentials_from_elements_at_0_K_eV": {"Re": -0.12, "Al": -3.06}, "in_equilibrium_with": ["the phases into which the crystal would decompose, in its place", "elemental In", "solid InN from the Materials Project", "solid InRe₃N₆ (structure from our own calculations)", "solid AlN from the Materials Project"]}, "unpaired_electrons": {"+4": 0, "+3": 1, "+2": 2, "+1": 1, "0": 0, "-1": 5}, "capture_of_a_carrier": {"charge_before": 1, "captures": "hole", "zero_phonon_line_eV": 2.33, "relaxation_energy_eV": 0.68, "mean_phonon_energy_meV": 74, "huang_rhys_factor": 9.2, "classical_barrier_to_nonradiative_capture_eV": 0.99, "emission_peak_if_radiative_eV": 1.65, "emission_width_at_300_K_eV": 0.56}}, "bader_charges": {"method": "Bader's partition of r²SCAN's density in our DFT code, on VASP's structures and spins, in units of e. They are usually much smaller than formal charges.", "by_the_cell's_charge": {"+4": {"guest": 2.4, "atom_that_it_replaces": 2.5, "nearest_neighbours": [{"element": "N", "count": 4, "mean_charge": -1.69, "in_the_perfect_crystal": -2.38}]}, "+3": {"guest": 2.18, "atom_that_it_replaces": 2.5, "nearest_neighbours": [{"element": "N", "count": 4, "mean_charge": -1.8, "in_the_perfect_crystal": -2.38}]}, "+2": {"guest": 1.95, "atom_that_it_replaces": 2.5, "nearest_neighbours": [{"element": "N", "count": 4, "mean_charge": -1.9, "in_the_perfect_crystal": -2.38}]}, "+1": {"guest": 1.61, "atom_that_it_replaces": 2.5, "nearest_neighbours": [{"element": "N", "count": 4, "mean_charge": -1.98, "in_the_perfect_crystal": -2.38}]}, "0": {"guest": 1.24, "atom_that_it_replaces": 2.5, "nearest_neighbours": [{"element": "N", "count": 4, "mean_charge": -2.06, "in_the_perfect_crystal": -2.38}]}, "−1": {"guest": 0.91, "atom_that_it_replaces": 2.5, "nearest_neighbours": [{"element": "N", "count": 4, "mean_charge": -2.16, "in_the_perfect_crystal": -2.38}]}}}, "second_code": {"method": "Our DFT code repeated the stable states in r²SCAN as single points on VASP's structures and spins, with its own PAW files and its own energies of the elements. It then searched each for a lower electronic state, with the spin free and the atoms held. The structures, the band edges, any change in a larger supercell and any hydrogen-like estimate are taken from the first calculation, so those aren't checked.", "levels_above_valence_band": {"(+4/+3)": {"VASP_eV": 0.21, "dft_eV": 0.34, "difference_as_percent_of_the_gap": 2.8}, "(+3/+2)": {"VASP_eV": 0.75, "dft_eV": 0.86, "difference_as_percent_of_the_gap": 2.5}, "(+2/+1)": {"VASP_eV": 2.33, "dft_eV": 2.41, "difference_as_percent_of_the_gap": 1.7}, "(+1/0)": {"VASP_eV": 3.22, "dft_eV": 3.29, "difference_as_percent_of_the_gap": 1.7}, "(0/−1)": {"VASP_eV": 3.99, "dft_eV": 4.01, "difference_as_percent_of_the_gap": 0.6}}, "formation_energy_from_the_elements_in_mid_gap": {"VASP_eV": 6.19, "dft_eV": 5.91, "difference_as_percent": -4.6}, "search_by_charge": {"+4": "It found no state more than 0.05 eV lower.", "+3": "It found no state more than 0.05 eV lower.", "+2": "It found no state more than 0.05 eV lower.", "+1": "It found no state more than 0.05 eV lower.", "0": "It found no state more than 0.05 eV lower.", "−1": "It found no state more than 0.05 eV lower."}}, "g0w0": {"method": "Our DFT code ran G₀W₀ from r²SCAN, without spin–orbit coupling, on the host's own cell, with a k-mesh of 3×3×3, and on the defect's closed shells, with the supercell's 64 sites and one k-point. A closed shell's quasiparticle gives the level with the atoms held, and our own code corrects that for the cell's size, taking its charge as a point. VASP's energy of the relaxation that follows is added where an electron leaves, and subtracted where one arrives. A level that takes several electrons at once is the mean of its steps. These levels weren't converged in the cell's size or checked against measurements, and a d or f level can depend strongly on the functional from which G₀W₀ starts.", "host's_gap_eV": 5.17, "levels": {"(+4/+3)": {"r²SCAN's_level_as_percent_of_HSE06's_gap": 5, "G₀W₀'s_level_above_its_valence_band_eV": 0.26, "as_percent_of_its_gap": 5, "steps": [{"from_charge": 4, "to_charge": 3, "G₀W₀'s_level_with_the_atoms_held_eV": 0.79, "r²SCAN's_relaxation_energy_eV": 0.61, "change_in_a_larger_supercell_eV": 0.09}]}, "(+1/0)": {"r²SCAN's_level_as_percent_of_HSE06's_gap": 71, "G₀W₀'s_level_above_its_valence_band_eV": 3.45, "as_percent_of_its_gap": 67, "steps": [{"from_charge": 0, "to_charge": 1, "G₀W₀'s_level_with_the_atoms_held_eV": 2.75, "r²SCAN's_relaxation_energy_eV": 0.68, "change_in_a_larger_supercell_eV": 0.01}]}}}}, "HSE06": {"method": {"name": "HSE06 supercell at one k-point, with the atoms relaxed from where r²SCAN left them after a search in PBEsol, and corrected for its size, with r²SCAN's changes of energy in a larger supercell of 128 atoms", "program": "Our DFT code, after the semilocal runs in VASP 6.6.1, with our own scripts for the search, the relaxations and the size correction", "known_error": "As it's run here, against 33 measured levels of 4d and 5d metals on a site (21 in Si or Ge), this method was 0.12 eV off on average, or 10% of the gap (32% at worst), and mostly too high, where guessing mid-gap is 26% off. Any that it didn't find in the gap (6) count as at its edge. That passed our mark. The tests of the method as it's run here weren't blind: the calculation, and our rules for which values count, were refined after results on those cases had been seen, though nothing was fitted to them."}, "values": {"host_band_gap_eV": 4.54, "stable_charges": [4, 3, 2, 1, 0, -1], "transition_levels": [{"charges": "+4/+3", "above_valence_band_eV": 0.12, "below_conduction_band_eV": 4.42}, {"charges": "+3/+2", "above_valence_band_eV": 0.66, "below_conduction_band_eV": 3.88}, {"charges": "+2/+1", "above_valence_band_eV": 2.21, "below_conduction_band_eV": 2.33}, {"charges": "+1/0", "above_valence_band_eV": 3.13, "below_conduction_band_eV": 1.41}, {"charges": "0/-1", "above_valence_band_eV": 3.9, "below_conduction_band_eV": 0.64}], "capture_of_a_carrier": {"charge_before": 2, "captures": "electron", "zero_phonon_line_eV": 2.33, "relaxation_energy_eV": 0.68, "mean_phonon_energy_meV": 84, "huang_rhys_factor": 8.1, "classical_barrier_to_nonradiative_capture_eV": 1.0, "emission_peak_if_radiative_eV": 1.65, "emission_width_at_300_K_eV": 0.58}}}, "DD-RSH-CAM": {"method": {"name": "DD-RSH-CAM supercell at one k-point, with the atoms relaxed from where r²SCAN left them after a search in PBEsol, and corrected for its size, with r²SCAN's changes of energy in a larger supercell of 128 atoms", "program": "Our DFT code, after the semilocal runs in VASP 6.6.1, with our own scripts for the search, the relaxations and the size correction", "known_error": "As it's run here, against 31 measured levels of 4d and 5d metals on a site (21 in Si or Ge), this method was 0.17 eV off on average, or 13% of the gap (32% at worst), and mostly too high, where guessing mid-gap is 25% off. Any that it didn't find in the gap (6) count as at its edge. That passed our mark. It gave no value for 2 more. The tests of the method as it's run here weren't blind: the calculation, and our rules for which values count, were refined after results on those cases had been seen, though nothing was fitted to them."}, "values": {"host_band_gap_eV": 5.22, "stable_charges": [4, 3, 2, 1, 0, -1], "transition_levels": [{"charges": "+4/+3", "above_valence_band_eV": 0.49, "below_conduction_band_eV": 4.73}, {"charges": "+3/+2", "above_valence_band_eV": 0.97, "below_conduction_band_eV": 4.24}, {"charges": "+2/+1", "above_valence_band_eV": 2.73, "below_conduction_band_eV": 2.49}, {"charges": "+1/0", "above_valence_band_eV": 3.64, "below_conduction_band_eV": 1.58}, {"charges": "0/-1", "above_valence_band_eV": 4.13, "below_conduction_band_eV": 1.08}], "capture_of_a_carrier": {"charge_before": 1, "captures": "hole", "zero_phonon_line_eV": 2.73, "relaxation_energy_eV": 0.7, "mean_phonon_energy_meV": 78, "huang_rhys_factor": 9.0, "classical_barrier_to_nonradiative_capture_eV": 1.46, "emission_peak_if_radiative_eV": 2.03, "emission_width_at_300_K_eV": 0.58}}}}, "formation_energy_from_the_elements_in_mid_gap": {"about": "The guest comes from its element at 0 K, and any atom that it replaces returns to its own, so no compound limits their chemical potentials. The Fermi level is in the middle of HSE06's gap, and each method has its own lowest charge there. The elements have r²SCAN's structures and magnetic orders in each method, but for weak moments and moves worth under 0.05 eV, and any change that r²SCAN found in a larger supercell is added in each. Unless it's noted otherwise, the r²SCAN and rev-vdW-DF2 values are VASP's, shifted by our DFT code's difference from it on single points in r²SCAN. The HSE06 value comes from the same code and supercells as its levels, with no dispersion forces. The rev-vdW-DF2 value comes from single points in VASP on r²SCAN's structures and spins, at each charge within 0.5 eV of the lowest in r²SCAN. HSE06's and rev-vdW-DF2's formation energies haven't been checked against measurements. The charge in mid-gap is +2 in r²SCAN, +1 in HSE06, +1 in rev-vdW-DF2. HSE06's value rests on elemental Re, and a hybrid is poorly suited to a metal with partly filled d bands. The shift of VASP's values is 0.28 eV downwards.", "r²SCAN": {"program": "VASP, shifted towards our DFT code", "charge": 2, "energy_eV": 5.91}, "HSE06": {"program": "our DFT code", "charge": 1, "energy_eV": 5.95, "by_charge_with_fermi_level_at_valence_band_top_eV": {"+4": 0.69, "+3": 0.81, "+2": 1.47, "+1": 3.68, "0": 6.82, "−1": 10.72}}, "rev-vdW-DF2": {"program": "VASP, shifted towards our DFT code", "charge": 1, "energy_eV": 6.07}, "agreement": {"on_the_sign": "they agree", "spread_eV": 0.16, "spread_as_percent_of_the_mean_size": 3}}, "explaining_quantities": {"about": "These are for the first supercell, and the charges that came out stable, except those whose energy is only an estimate. Each functional relaxes from the last one's structure, and stops once it's predicted to gain under 8 meV more (16 in r²SCAN, after its first step), so distances may be a few hundredths of an Å off its own minimum, or still the last one's. One k-point can split bonds that should be equal, by as much as 6% for a soft centre in a narrow gap, and so a splitting of that size doesn't show a real distortion. A guest's move off its site may be false too. Orbitals are Kohn–Sham ones at the supercell's one k-point, which misses the band edges, and count from that functional's own valence-band top with no correction for the cell's charge, so they aren't transition levels. The nearest atoms needn't all be bonded.", "host_band_edges_on_r²SCAN's_structure_with_the_mean_potentials_aligned": {"r²SCAN": {"valence_band_top_eV": 0.0, "conduction_band_bottom_eV": 3.81}, "HSE06": {"valence_band_top_eV": -0.63, "conduction_band_bottom_eV": 3.9}}, "host_static_permittivity_in_r²SCAN_principal_values": [8.3, 8.3, 9.5], "r²SCAN": {"moments_and_shares": "within VASP's atomic spheres", "nearest_atoms_of_the_replaced_atom_Å": {"N": [1.88, 1.89, 1.92, 1.93]}, "by_charge": {"+4": {"nearest_atoms_Å": {"N": [1.82, 1.83, 1.85, 1.86]}, "largest_move_of_a_host_atom_Å": 0.17, "the_cell's_moment_μB": 0, "highest_filled_orbital": {"eV": -0.34, "percent_on_the_guest": 0}, "lowest_empty_orbital": {"eV": 1.16, "percent_on_the_guest": 62}}, "+3": {"nearest_atoms_Å": {"N": [1.86, 1.88, 1.91, 1.91]}, "guest_off_its_site_Å": 0.08, "largest_move_of_a_host_atom_Å": 0.13, "the_cell's_moment_μB": 1, "moment_on_the_guest_μB": 0.73, "highest_filled_orbital": {"eV": 0.75, "percent_on_the_guest": 60}, "lowest_empty_orbital": {"eV": 1.27, "percent_on_the_guest": 62}}, "+2": {"nearest_atoms_Å": {"N": [1.94, 1.95, 1.95, 1.96]}, "guest_off_its_site_Å": 0.11, "largest_move_of_a_host_atom_Å": 0.11, "the_cell's_moment_μB": 2, "moment_on_the_guest_μB": 1.49, "highest_filled_orbital": {"eV": 0.94, "percent_on_the_guest": 60}, "lowest_empty_orbital": {"eV": 2.49, "percent_on_the_guest": 75}}, "+1": {"nearest_atoms_Å": {"N": [1.95, 1.96, 2.06, 2.06]}, "guest_off_its_site_Å": 0.23, "largest_move_of_a_host_atom_Å": 0.15, "the_cell's_moment_μB": 1, "moment_on_the_guest_μB": 0.84, "highest_filled_orbital": {"eV": 2.08, "percent_on_the_guest": 73}, "lowest_empty_orbital": {"eV": 2.94, "percent_on_the_guest": 79}}, "0": {"nearest_atoms_Å": {"N": [2.02, 2.03, 2.07, 2.15]}, "guest_off_its_site_Å": 0.34, "largest_move_of_a_host_atom_Å": 0.22, "the_cell's_moment_μB": 0, "highest_filled_orbital": {"eV": 2.55, "percent_on_the_guest": 79}, "lowest_empty_orbital": {"eV": 3.72, "percent_on_the_guest": 72}}, "-1": {"nearest_atoms_Å": {"N": [2.1, 2.11, 2.19, 2.23]}, "guest_off_its_site_Å": 0.24, "largest_move_of_a_host_atom_Å": 0.36, "the_cell's_moment_μB": 5, "moment_on_the_guest_μB": 3.37, "highest_filled_orbital": {"eV": 2.67, "percent_on_the_guest": 60}, "lowest_empty_orbital": {"eV": 3.83, "percent_on_the_guest": 79}}}}, "HSE06": {"moments_and_shares": "Hirshfeld's and Voronoi's, in our DFT code", "nearest_atoms_of_the_replaced_atom_Å": {"N": [1.88, 1.89, 1.92, 1.93]}, "by_charge": {"+4": {"nearest_atoms_Å": {"N": [1.8, 1.81, 1.83, 1.83]}, "guest_off_its_site_Å": 0.04, "largest_move_of_a_host_atom_Å": 0.19, "the_cell's_moment_μB": 0, "highest_filled_orbital": {"eV": -0.35, "percent_on_the_guest": 0}, "lowest_empty_orbital": {"eV": 2.19, "percent_on_the_guest": 45}}, "+3": {"nearest_atoms_Å": {"N": [1.84, 1.86, 1.88, 1.88]}, "guest_off_its_site_Å": 0.07, "largest_move_of_a_host_atom_Å": 0.13, "the_cell's_moment_μB": 1, "moment_on_the_guest_μB": 0.65, "highest_filled_orbital": {"eV": 0.79, "percent_on_the_guest": 42}, "lowest_empty_orbital": {"eV": 2.34, "percent_on_the_guest": 46}}, "+2": {"nearest_atoms_Å": {"N": [1.92, 1.92, 1.92, 1.94]}, "guest_off_its_site_Å": 0.12, "largest_move_of_a_host_atom_Å": 0.1, "the_cell's_moment_μB": 2, "moment_on_the_guest_μB": 1.36, "highest_filled_orbital": {"eV": 0.99, "percent_on_the_guest": 43}, "lowest_empty_orbital": {"eV": 3.55, "percent_on_the_guest": 55}}, "+1": {"nearest_atoms_Å": {"N": [1.93, 1.93, 2.03, 2.04]}, "guest_off_its_site_Å": 0.24, "largest_move_of_a_host_atom_Å": 0.12, "the_cell's_moment_μB": 1, "moment_on_the_guest_μB": 0.73, "highest_filled_orbital": {"eV": 2.14, "percent_on_the_guest": 56}, "lowest_empty_orbital": {"eV": 4.07, "percent_on_the_guest": 58}}, "0": {"nearest_atoms_Å": {"N": [2.0, 2.01, 2.03, 2.14]}, "guest_off_its_site_Å": 0.34, "largest_move_of_a_host_atom_Å": 0.19, "the_cell's_moment_μB": 0, "highest_filled_orbital": {"eV": 2.61, "percent_on_the_guest": 60}, "lowest_empty_orbital": {"eV": 4.81, "percent_on_the_guest": 43}}, "-1": {"nearest_atoms_Å": {"N": [2.09, 2.1, 2.17, 2.22]}, "guest_off_its_site_Å": 0.21, "largest_move_of_a_host_atom_Å": 0.33, "the_cell's_moment_μB": 5, "moment_on_the_guest_μB": 3.35, "highest_filled_orbital": {"eV": 2.88, "percent_on_the_guest": 42}, "lowest_empty_orbital": {"eV": 5.0, "percent_on_the_guest": 58}}}}, "DD-RSH-CAM": {"moments_and_shares": "Hirshfeld's and Voronoi's, in our DFT code", "nearest_atoms_of_the_replaced_atom_Å": {"N": [1.88, 1.89, 1.92, 1.94]}, "by_charge": {"+4": {"nearest_atoms_Å": {"N": [1.79, 1.8, 1.82, 1.83]}, "guest_off_its_site_Å": 0.04, "largest_move_of_a_host_atom_Å": 0.19, "the_cell's_moment_μB": 0, "highest_filled_orbital": {"eV": -0.36, "percent_on_the_guest": 0}, "lowest_empty_orbital": {"eV": 3.09, "percent_on_the_guest": 45}}, "+3": {"nearest_atoms_Å": {"N": [1.84, 1.86, 1.88, 1.88]}, "guest_off_its_site_Å": 0.06, "largest_move_of_a_host_atom_Å": 0.13, "the_cell's_moment_μB": 1, "moment_on_the_guest_μB": 0.69, "highest_filled_orbital": {"eV": 0.64, "percent_on_the_guest": 39}, "lowest_empty_orbital": {"eV": 3.17, "percent_on_the_guest": 46}}, "+2": {"nearest_atoms_Å": {"N": [1.92, 1.92, 1.92, 1.94]}, "guest_off_its_site_Å": 0.1, "largest_move_of_a_host_atom_Å": 0.1, "the_cell's_moment_μB": 2, "moment_on_the_guest_μB": 1.41, "highest_filled_orbital": {"eV": 0.81, "percent_on_the_guest": 39}, "lowest_empty_orbital": {"eV": 4.58, "percent_on_the_guest": 55}}, "+1": {"nearest_atoms_Å": {"N": [1.93, 1.93, 2.03, 2.04]}, "guest_off_its_site_Å": 0.23, "largest_move_of_a_host_atom_Å": 0.12, "the_cell's_moment_μB": 1, "moment_on_the_guest_μB": 0.76, "highest_filled_orbital": {"eV": 2.12, "percent_on_the_guest": 56}, "lowest_empty_orbital": {"eV": 5.1, "percent_on_the_guest": 57}}, "0": {"nearest_atoms_Å": {"N": [2.0, 2.01, 2.04, 2.14]}, "guest_off_its_site_Å": 0.3, "largest_move_of_a_host_atom_Å": 0.19, "the_cell's_moment_μB": 0, "highest_filled_orbital": {"eV": 2.58, "percent_on_the_guest": 59}, "lowest_empty_orbital": {"eV": 5.75, "percent_on_the_guest": 41}}, "-1": {"nearest_atoms_Å": {"N": [2.11, 2.12, 2.19, 2.23]}, "guest_off_its_site_Å": 0.2, "largest_move_of_a_host_atom_Å": 0.34, "the_cell's_moment_μB": 5, "moment_on_the_guest_μB": 3.5, "highest_filled_orbital": {"eV": 2.82, "percent_on_the_guest": 42}, "lowest_empty_orbital": {"eV": 6.06, "percent_on_the_guest": 41}}}}}, "structure": {"host": {"relaxed_in": "r²SCAN", "relaxed_by": "our DFT code", "cell": {"a": 10.17, "b": 6.315, "c": 7.464, "beta": 132.77}, "sites": [["In", "2a", 0, 0, 0], ["Al", "2a", 0.0872, 0, 0.6678], ["Al", "2a", 0.5008, 0, 0.0076], ["Al", "2a", 0.5767, 0, 0.6676], ["Al", "4b", 0.2497, 0.2528, 0.5039], ["Al", "4b", 0.3373, 0.2498, 0.1753], ["N", "2a", 0.2086, 0, 0.0022], ["N", "2a", 0.277, 0, 0.6695], ["N", "2a", 0.6919, 0, 0.0059], ["N", "2a", 0.7506, 0, 0.6437], ["N", "4b", 0.0273, 0.2674, 0.1858], ["N", "4b", 0.439, 0.2528, 0.5054]], "starting_structure": "an ordered model of a disordered alloy, made by putting other elements into a structure from the Materials Project or the Crystallography Open Database and relaxing it with the learned potential PET-OMat"}, "defect_in_r²SCAN": {"supercell_vectors_Å": [[-5.07, 6.315, 5.478], [5.07, 6.315, -5.478], [-5.1, 6.315, -5.481]], "the_16_nearest_atoms_from_the_guest_by_charge_Å": {"+4": [["N", 1.82, -0.09, 0.05], ["N", -0.38, -1.53, -0.92], ["N", -0.56, 0.01, 1.76], ["N", -0.53, 1.53, -0.91], ["N", -3.12, 0.09, 0.04], ["Al", -2.63, 0.0, 1.82], ["Al", 0.03, -1.69, 2.76], ["Al", 0.14, 1.69, 2.76], ["Al", 2.62, 0.0, 1.91], ["In", -2.63, -1.62, -1.0], ["Al", -2.68, 1.59, -0.95], ["Al", 0.1, 3.26, 0.05], ["Al", 0.07, -3.26, 0.05], ["Al", 2.63, -1.67, -1.0], ["Al", 0.01, 1.58, -2.9], ["Al", 0.11, -1.58, -2.91]], "+3": [["N", -0.34, -1.58, -0.93], ["N", 1.88, -0.1, 0.07], ["N", -0.55, 1.59, -0.9], ["N", -0.57, 0.04, 1.82], ["N", -3.09, 0.1, 0.06], ["Al", -2.57, 0.01, 1.84], ["In", -2.58, -1.62, -0.98], ["Al", -2.62, 1.6, -0.93], ["Al", 0.04, -1.65, 2.77], ["Al", 0.16, 1.67, 2.76], ["Al", 2.62, -0.01, 1.89], ["Al", 0.11, 3.24, 0.05], ["Al", 2.63, -1.64, -0.96], ["Al", 0.09, -3.25, 0.06], ["Al", 0.02, 1.59, -2.86], ["Al", 0.13, -1.58, -2.87]], "+2": [["N", -0.54, 1.6, -0.96], ["N", -0.32, -1.65, -0.98], ["N", -0.55, -0.01, 1.87], ["N", 1.95, -0.16, 0.05], ["N", -3.04, 0.07, 0.05], ["Al", -2.52, -0.02, 1.83], ["Al", -2.56, 1.57, -0.95], ["In", -2.5, -1.66, -1.0], ["Al", 0.18, 1.61, 2.75], ["Al", 0.14, 3.2, 0.02], ["Al", 0.07, -1.67, 2.74], ["Al", 2.65, -0.05, 1.84], ["Al", 0.13, -3.25, 0.02], ["Al", 0.05, 1.56, -2.86], ["Al", 2.64, -1.66, -0.96], ["In", 2.69, 1.57, -0.99]], "+1": [["N", -0.5, -0.09, 1.89], ["N", -0.5, 1.58, -1.06], ["N", -0.17, -1.75, -1.06], ["N", 2.04, -0.28, -0.02], ["N", -2.96, -0.01, -0.01], ["Al", -2.44, -0.11, 1.78], ["Al", -2.48, 1.5, -1.02], ["In", -2.32, -1.73, -1.05], ["Al", 0.28, 1.52, 2.69], ["Al", 0.22, 3.1, -0.05], ["Al", 0.15, -1.74, 2.69], ["Al", 2.72, -0.14, 1.75], ["In", 2.74, 1.44, -1.01], ["Al", 0.14, 1.48, -2.91], ["Al", 0.23, -3.31, -0.05], ["Al", 2.69, -1.74, -1.01]], "0": [["N", -0.37, 1.7, -1.03], ["N", -0.35, -0.01, 2.0], ["N", -0.02, -1.78, -1.06], ["N", 2.14, -0.23, 0.04], ["N", -2.82, 0.07, 0.04], ["In", -2.15, -1.65, -0.99], ["Al", -2.25, -0.05, 1.82], ["Al", -2.29, 1.56, -0.98], ["Al", 0.42, 1.56, 2.73], ["Al", 0.36, 3.16, -0.01], ["Al", 0.29, -1.65, 2.73], ["Al", 0.28, 1.55, -2.84], ["Al", 0.38, -3.27, -0.01], ["Al", 0.41, -1.66, -2.86], ["In", 2.84, 1.47, -0.95], ["Al", 2.83, -0.08, 1.78]], "-1": [["N", 2.05, -0.41, 0.18], ["N", -0.89, 1.63, -1.0], ["N", -0.52, -1.92, -0.93], ["N", -0.79, -0.2, 2.08], ["In", 2.43, 1.36, -0.88], ["Al", -0.08, 2.95, 0.09], ["Al", -0.17, 1.39, -2.72], ["Al", -0.02, 1.37, 2.76], ["Al", 2.49, -0.24, 1.94], ["Al", -2.75, 1.4, -0.85], ["Al", 2.49, -1.84, -0.86], ["Al", -0.05, -1.78, -2.71], ["In", -2.6, -1.75, -0.87], ["Al", -2.65, -0.19, 1.89], ["Al", -0.14, -1.79, 2.8], ["N", -3.33, -0.08, 0.15]]}}}, "notes": {"on all the methods": ["Charges from +4 to −4 were calculated, in a supercell of 64 atoms whose images lie 9.8 Å apart. There, at one mean-value k-point, away from Γ, VASP relaxed 250 defect structures with PBEsol, and then, with r²SCAN, the best at each charge that the defect held. A relaxation stops, often at its first step in the second functional, once it is predicted to gain under 4 meV more in the first or 8 meV in the second (16 after its first step), and that gain is counted. One that runs out of steps may have up to 50 meV left. The size correction (after Kumagai and Oba) uses a static permittivity of 8.3 to 9.5 by axis. Of the structures in PBEsol, 56 began from random distortions on the reported site, at charges of +4, +3, +2, +1, 0, −1, −2 and −3. Where PBEsol left other forms near the best there, the lowest few were relaxed in r²SCAN too. Last, six in PBEsol began from the best structure of a nearby charge. That stage, with its finds carried to nearby charges, lowered the first supercell's own state by 0.12 eV at −1 and 0.08 eV at −2. Since the first supercell's size can decide between close structures, one more of them, at a charge of −1, was relaxed in r²SCAN in a larger one too. No clearly lower state came of that. Each of three sites of Al had its own search through the charges. The numbers here are for the site Al5, on which the defect costs least in r²SCAN, to within 0.05 eV, at a charge of 0. Of the five sites that Al has, only three were calculated.", "The levels on the other sites are only for information, and are from r²SCAN's energies in the first supercell, counted from HSE06's valence-band top. On Al1 it costs 0.12 eV more in mid-gap, and has (+4/+3) at 0.02 eV; (+3/+2) at 0.67 eV; (+2/+1) at 2.37 eV; (+1/0) at 3.20 eV; (0/−1) at 3.69 eV.", "Only the nearest neighbours are listed, so longer bonds may be left out.", "An element's sites are numbered in the order in which the structure lists them.", "Every value leaves out spin–orbit coupling, which in r²SCAN hardly changes the host's gap. It is strong in the 5d shell of Re, so any level or spin that involves that shell is less sure.", "The host was relaxed with its symmetry kept. On a coarser k-mesh that both codes took, VASP's gap with the supercell's PAW files differs from our DFT code's in HSE06 by −0.011 eV (−0.2%), and in DD-RSH-CAM by −0.041 eV (−0.8%). The conduction-band bottom is set by our DFT code's gap, so depths below it from VASP's cells would change by as much against VASP's own.", "DD-RSH-CAM's share of exact exchange comes from the electronic permittivity in r²SCAN, and wasn't made self-consistent. Fitted to the screening in the random-phase approximation on r²SCAN's bands, its inverse range is 1.43 Å⁻¹.", "The search can still miss a lower structure. In 91 settled defects of a random sample, twelve further random starting structures at each charge that they held lowered the least energy at some Fermi level by over 0.1 eV in 11, in r²SCAN's first supercell. The median of those falls was 0.4 eV (17% of the gap), and the largest 1.9 eV. Counting unstable charges too, 27 of 424 states fell by over 0.1 eV. This record's values include no such further random structures.", "At a charge of −1 and −2, the stage with random starts replaced the search's earlier state, for a gain of under 0.5 eV. That earlier state may not have gone on to any larger supercell or hybrid, where it could be the lower. ", "To scale any error here, 0.1 eV is 2.2% of this crystal's gap in HSE06. The tests and other runs of ours that the methods' notes cite mostly used earlier builds of the programs."], "on r²SCAN": ["Aligned by the mean electrostatic potential, HSE06's valence-band top lies 0.63 eV below r²SCAN's, and its conduction-band bottom 0.09 eV above r²SCAN's, whose gap is 3.81 eV with the supercell's settings. Unless it is said below, a deep level stays put while those edges move, so its depth changes by that edge's shift.", "With r²SCAN, VASP also relaxed the states that are stable or nearly so in a larger supercell, of 128 atoms whose images lie 12.0 Å apart, and corrected them likewise. That changed their energies by −0.15 eV at +4, −0.06 eV at +3, −0.01 eV at +2, 0.00 eV at +1, +0.01 eV at 0, +0.04 eV at −1 and +0.19 eV at −2. The results include those changes, while the structures and the relaxation that follows a capture are the first cell's. Any other charge takes the change of the nearest one that was repeated. Counting from the valence-band top, the first cell alone gave (+4/+3) at 0.12 eV; (+3/+2) at 0.70 eV; (+2/+1) at 2.32 eV; (+1/0) at 3.20 eV; (0/−1) at 3.96 eV; (−1/−2) at 4.53 eV.", "At a charge of +4, it has 4 N at 1.82 to 1.86 Å, where Al had 4 N at 1.88 to 1.93 Å. At a charge of +3, with one unpaired electron and 79% of the atoms' spin on one Re, it has 4 N at 1.86 to 1.91 Å, where Al had 4 N at 1.88 to 1.93 Å. At a charge of +2, with two unpaired electrons and 81% of the atoms' spin on one Re, it has 4 N at 1.95 Å, where Al had 4 N at 1.88 to 1.93 Å. At a charge of +1, with one unpaired electron and 84% of the atoms' spin on one Re, it has 4 N at 1.95 to 2.06 Å, where Al had 4 N at 1.88 to 1.93 Å. At a charge of 0, it has 4 N at 2.02 to 2.15 Å, where Al had 4 N at 1.88 to 1.93 Å, and lies 0.3 Å off the site.", "At a charge of −2 it or the atoms near it can rearrange, but the best such structure that was found misses being stable by 0.15 eV where it comes nearest: it has 1 N at 1.81 Å, where Al had 4 N at 1.88 to 1.93 Å (of which 3 N are now 2.31 to 2.37 Å away), and lies 0.7 Å off the site.", "By these energies the crystal can't form from N₂ at 1000 K and 1 bar (−1.03 eV for N), so, of the growths that its competing phases allow, the one that needs the least of that gas is taken, whether or not it is the best. These energies put the crystal 45 meV per atom above its competing phases of other formulas, so it is taken as level with them, which narrows the chemical potentials' range or fixes them.", "At a charge of +1 the defect can capture a hole from the valence-band top, which frees 2.33 eV. The atoms then move, by 2.3 amu^½ Å in mass-weighted distance, and give 0.68 eV to phonons, so the emission peaks at 1.65 eV. Of that relaxation, 0.21 eV is the correction for the cell's size, mostly for the ions' polarisation beyond it. The motion and its forces are only those within the cell. By the forces that set off that motion, the phonons' mean energy is 74 meV, and so the Huang–Rhys factor is 9.2. That makes the band 0.53 eV wide at half its height in the cold, and 0.56 eV at 300 K. The two states' parabolas cross 0.99 eV up, which is the classical barrier to capture without light. Any error in HSE06's gap passes into these energies. Stiff modes rule the phonons' mean energy, so the Huang–Rhys factor is a lower bound. This isn't the light of a transition within Re's own d or f shells, which wasn't calculated. In our tests of an earlier version of this method in GaN, emission peaks were 0.15 to 0.9 eV too low, or 4 to 26% of its gap.", "Where Re has a partly filled d or f shell, its levels are less sure, since r²SCAN misplaces such a shell. That near the valence-band top, and at so high a charge, (+4/+3) may not lie in the gap at all, given the error of the correction for the cell's size.", "With the Fermi level at the valence-band top, the formation energy is 23.06 eV at a charge of −4. By these runs that charge is never stable, and in a larger cell the defect may not keep it.", "With the Fermi level less than 0.78 eV above the valence-band top its energy is below zero, so it would form until it had pushed the Fermi level back.", "The size correction reaches 4.0 eV in the first supercell, so the energy at a charge of +4, +3 and −3 is less sure. The level (+4/+3) lies inside r²SCAN's own valence band, and would leave the gap if it moved with that edge to HSE06's. Its structure at a charge of −1 isn't described here, and may differ by bonds that are broken or made. HSE06 often makes so wide a gap too narrow, by a few tenths of an eV or, in the widest, by over 2 eV, so levels may lie further from one edge or both than is given, and one just inside the true gap may be missed. The edges' error also passes into the formation energies of charged states, and of those with a shallow or localised carrier.", "The chemical potentials rest on energies at 0 K in r²SCAN, by our DFT code, of the elements, the host and any competing phases, each relaxed within its symmetry and searched for lower magnetic states in small cells. Those phases were picked from lists of known and predicted crystals by earlier calculations and learned potentials' estimates, so one may have been missed. Unmeasured cells that seem to be only the host with a little of the guest weren't counted.", "The potentials depend on a compound of which our lists have no measured structure. If it isn't really so stable, the defect would usually cost less."], "on HSE06": ["Our DFT code then relaxed the perfect cell and 15 of the defect's structures in HSE06, on the same lattice. The perfect cell's atoms moved by up to 0.01 Å, which gained 0.01 eV, and the defect's structures were given the same moves beforehand. The valence-band top and the gap of 4.54 eV are HSE06's by our DFT code for the crystal's own cell, whose atoms were relaxed likewise, but on a k-mesh and with its symmetry kept. That widened the gap by 0.01 eV.", "At each structure's end our DFT code searched for a lower electronic state, with the net spin free. The atoms were held in that search, so it can miss a state that is lower only once they have moved. For the states that count it found none more than 0.03 eV lower.", "With r²SCAN, VASP also relaxed the states that are stable or nearly so in a larger supercell, of 128 atoms whose images lie 12.0 Å apart, and corrected them likewise. That changed their energies by −0.15 eV at +4, −0.06 eV at +3, −0.01 eV at +2, 0.00 eV at +1, +0.01 eV at 0, +0.04 eV at −1 and +0.19 eV at −2. HSE06 wasn't run in that cell, and its energies at those charges are given the same changes. Any other charge takes the change of the nearest one that was repeated.", "As the Fermi level rises through the gap, the defect's charge goes from +4 to +3, then +2, then +1, then 0, then −1. (+4/+3) lies 0.12 eV above the valence-band top and 4.42 eV below the conduction-band bottom. (+3/+2) lies 0.66 eV above the valence-band top and 3.88 eV below the conduction-band bottom. (+2/+1) lies 2.21 eV above the valence-band top and 2.33 eV below the conduction-band bottom. (+1/0) lies 3.13 eV above the valence-band top and 1.41 eV below the conduction-band bottom. (0/−1) lies 3.90 eV above the valence-band top and 0.64 eV below the conduction-band bottom.", "Counting from the valence-band top, the study from r²SCAN's energies, in HSE06's gap of 4.53 eV on r²SCAN's structure, has (+4/+3) at 0.21 eV; (+3/+2) at 0.75 eV; (+2/+1) at 2.33 eV; (+1/0) at 3.22 eV; (0/−1) at 3.99 eV.", "At a charge of +4, it has 4 N at 1.80 to 1.83 Å, where Al had 4 N at 1.89 to 1.93 Å. At a charge of +3, with one unpaired electron and 65% of the atoms' spin on one Re, it has 4 N at 1.84 to 1.88 Å, where Al had 4 N at 1.89 to 1.93 Å. At a charge of +2, with two unpaired electrons and 68% of the atoms' spin on one Re, it has 4 N at 1.93 Å, where Al had 4 N at 1.89 to 1.93 Å. At a charge of +1, with one unpaired electron and 73% of the atoms' spin on one Re, it has 4 N at 1.93 to 2.04 Å, where Al had 4 N at 1.89 to 1.93 Å. At a charge of 0, it has 4 N at 2.00 to 2.14 Å, where Al had 4 N at 1.89 to 1.93 Å, and lies 0.3 Å off the site.", "At a charge of −2 it can rearrange, but the best such structure that was found misses being stable by 0.09 eV where it comes nearest: it has 1 N at 1.80 Å, where Al had 4 N at 1.89 to 1.93 Å (of which 3 N are now 2.30 to 2.37 Å away), and lies 0.7 Å off the site.", "The defect's own relaxation in HSE06 gained 0.06 eV at +4, 0.05 eV at +3, 0.05 eV at +2, 0.04 eV at +1, 0.04 eV at 0, 0.01 eV at −1, 0.02 eV at −2, 0.01 eV at −3 and 0.02 eV at −4.", "At a charge of +2 the defect can capture an electron from the conduction-band bottom, which frees 2.33 eV. The atoms then move, by 2.2 amu^½ Å in mass-weighted distance, and give 0.68 eV to phonons, so the emission peaks at 1.65 eV. Of that relaxation, 0.24 eV is the correction for the cell's size, mostly for the ions' polarisation beyond it. The motion and its forces are only those within the cell. By the forces that set off that motion, the phonons' mean energy is 84 meV, and so the Huang–Rhys factor is 8.1. That makes the band 0.56 eV wide at half its height in the cold, and 0.58 eV at 300 K. The two states' parabolas cross 1.0 eV up, which is the classical barrier to capture without light. Any error in HSE06's gap passes into these energies. Stiff modes rule the phonons' mean energy, so the Huang–Rhys factor is a lower bound. This isn't the light of a transition within Re's own d or f shells, which wasn't calculated. This hybrid's light, as it's calculated here, wasn't checked against measurement.", "Where Re has a partly filled d or f shell, its levels are less sure, since its starting structures and spins come from semilocal functionals, and a hybrid too can misplace such a shell. That near the valence-band top, and at so high a charge, (+4/+3) may not lie in the gap at all, given the error of the correction for the cell's size.", "HSE06 often makes so wide a gap too narrow, by a few tenths of an eV or, in the widest, by over 2 eV, so levels may lie further from one edge or both than is given, and one just inside the true gap may be missed."], "on DD-RSH-CAM": ["Our DFT code then relaxed the perfect cell and 15 of the defect's structures in DD-RSH-CAM, on the same lattice. The perfect cell's atoms moved by up to 0.01 Å, which gained 0.01 eV, and the defect's structures were given the same moves beforehand. The valence-band top and the gap of 5.22 eV are DD-RSH-CAM's by our DFT code for the crystal's own cell, whose atoms were relaxed likewise, but on a k-mesh and with its symmetry kept. That widened the gap by 0.01 eV. DD-RSH-CAM's share of exact exchange falls from 100% at short range to 22% at long range, which is the inverse of the crystal's electronic permittivity, and is half way between at 0.3 Å.", "At each structure's end our DFT code searched for a lower electronic state, with the net spin free. The atoms were held in that search, so it can miss a state that is lower only once they have moved. For the states that count it found none more than 0.03 eV lower.", "With r²SCAN, VASP also relaxed the states that are stable or nearly so in a larger supercell, of 128 atoms whose images lie 12.0 Å apart, and corrected them likewise. That changed their energies by −0.15 eV at +4, −0.06 eV at +3, −0.01 eV at +2, 0.00 eV at +1, +0.01 eV at 0, +0.04 eV at −1 and +0.19 eV at −2. DD-RSH-CAM wasn't run in that cell, and its energies at those charges are given the same changes. Any other charge takes the change of the nearest one that was repeated.", "As the Fermi level rises through the gap, the defect's charge goes from +4 to +3, then +2, then +1, then 0, then −1. (+4/+3) lies 0.49 eV above the valence-band top and 4.73 eV below the conduction-band bottom. (+3/+2) lies 0.97 eV above the valence-band top and 4.24 eV below the conduction-band bottom. (+2/+1) lies 2.73 eV above the valence-band top and 2.49 eV below the conduction-band bottom. (+1/0) lies 3.64 eV above the valence-band top and 1.58 eV below the conduction-band bottom. (0/−1) lies 4.13 eV above the valence-band top and 1.08 eV below the conduction-band bottom.", "Counting from the valence-band top, the study from r²SCAN's energies, in HSE06's gap of 4.5 eV, has (+4/+3) at 0.21 eV; (+3/+2) at 0.75 eV; (+2/+1) at 2.33 eV; (+1/0) at 3.22 eV; (0/−1) at 3.99 eV. That puts (+4/+3) 4.32 eV, (+3/+2) 3.78 eV, (+2/+1) 2.20 eV, (+1/0) 1.31 eV and (0/−1) 0.54 eV below HSE06's conduction-band bottom.", "At a charge of +4, it has 4 N at 1.79 to 1.83 Å, where Al had 4 N at 1.88 to 1.94 Å. At a charge of +3, with one unpaired electron and 68% of the atoms' spin on one Re, it has 4 N at 1.84 to 1.88 Å, where Al had 4 N at 1.88 to 1.94 Å. At a charge of +2, with two unpaired electrons and 70% of the atoms' spin on one Re, it has 4 N at 1.92 Å, where Al had 4 N at 1.88 to 1.94 Å. At a charge of +1, with one unpaired electron and 75% of the atoms' spin on one Re, it has 4 N at 1.93 to 2.04 Å, where Al had 4 N at 1.88 to 1.94 Å. At a charge of 0, it has 4 N at 2.00 to 2.14 Å, where Al had 4 N at 1.88 to 1.94 Å, and lies 0.3 Å off the site.", "At a charge of −2 it can rearrange, but the best such structure that was found misses being stable by 0.36 eV where it comes nearest: it has 1 N at 1.78 Å, where Al had 4 N at 1.88 to 1.94 Å (of which 3 N are now 2.29 to 2.37 Å away), and lies 0.6 Å off the site.", "The defect's own relaxation in DD-RSH-CAM gained 0.10 eV at +4, 0.07 eV at +3, 0.06 eV at +2, 0.05 eV at +1, 0.05 eV at 0, 0.02 eV at −1, 0.03 eV at −2, 0.03 eV at −3 and 0.03 eV at −4.", "At a charge of +1 the defect can capture a hole from the valence-band top, which frees 2.73 eV. The atoms then move, by 2.1 amu^½ Å in mass-weighted distance, and give 0.70 eV to phonons, so the emission peaks at 2.03 eV. Of that relaxation, 0.22 eV is the correction for the cell's size, mostly for the ions' polarisation beyond it. The motion and its forces are only those within the cell. By the forces that set off that motion, the phonons' mean energy is 78 meV, and so the Huang–Rhys factor is 9.0. That makes the band 0.55 eV wide at half its height in the cold, and 0.58 eV at 300 K. The two states' parabolas cross 1.5 eV up, which is the classical barrier to capture without light. Any error in DD-RSH-CAM's gap passes into these energies. Stiff modes rule the phonons' mean energy, so the Huang–Rhys factor is a lower bound. This isn't the light of a transition within Re's own d or f shells, which wasn't calculated. This hybrid's light, as it's calculated here, wasn't checked against measurement.", "Where Re has a partly filled d or f shell, its levels are less sure, since its starting structures and spins come from semilocal functionals, and a hybrid too can misplace such a shell."]}, "run_times": ["HSE06 single point, with a search for lower states, in our DFT code, 2 runs (64 atoms): 89 to 1,311 s each on 8 vCPUs (AMD EPYC, Intel Xeon).", "HSE06 relaxation, with a search for lower states, in our DFT code, 16 runs (64 atoms): 68 to 2,035 s each on 8 vCPUs (AMD EPYC, Intel Xeon).", "HSE06 band edges of the host in our DFT code (16 atoms): 20 s on 16 vCPUs (AMD EPYC).", "HSE06 relaxation of the host's own cell in our DFT code (16 atoms): 82 s on 8 vCPUs (Intel Xeon).", "HSE06 band edges of the host in our DFT code (16 atoms): 69 s on 8 vCPUs (Intel Xeon).", "DD-RSH-CAM single point, with a search for lower states, in our DFT code, 2 runs (64 atoms): 186 to 201 s each on 8 vCPUs (AMD EPYC).", "DD-RSH-CAM relaxation, with a search for lower states, in our DFT code, 16 runs (64 atoms): 85 to 3,136 s each on 8 vCPUs (AMD EPYC, Intel Xeon).", "DD-RSH-CAM band edges of the host in our DFT code (16 atoms): 29 s on 16 vCPUs (AMD EPYC).", "DD-RSH-CAM relaxation of the host's own cell in our DFT code (16 atoms): 123 s on 8 vCPUs (Intel Xeon).", "DD-RSH-CAM band edges of the host in our DFT code (16 atoms): 55 s on 8 vCPUs (Intel Xeon).", "HSE06 single point of a reference in our DFT code, 2 runs (1 to 2 atoms): 12 to 39 s each on 8 vCPUs (AMD EPYC).", "r²SCAN single point, with a search for lower states, in our DFT code, 7 runs (64 atoms): 17 to 374 s each on 8 vCPUs (AMD EPYC, Intel Xeon).", "r²SCAN single point of a reference in our DFT code, 2 runs (1 to 2 atoms): 3 to 7 s each on 8 vCPUs (AMD EPYC).", "G₀W₀ of the host in our DFT code (16 atoms): 14 s on 16 vCPUs (AMD EPYC).", "G₀W₀ of a doped supercell in our DFT code, 2 runs (64 atoms): 57 to 100 s each on 16 vCPUs (Intel Xeon)."]}